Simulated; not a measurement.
{"formula": "Sr2CrTaO6", "space_group": "Fm-3m", "property": "relaxed structure and formation energy", "method": {"name": "r²SCAN+U (U = 1 eV on Cr)", "program": "dft", "known_error": "On oxides and halides with a U in our tests, it missed measured formation enthalpies by 0.03 eV per atom and volumes by 1% on average. Its competing phases and elements may have used one too. Put on one zero, their energies agreed within 0.13 meV per atom in nine of ten, but about one magnetic run in fifty ended in another state."}, "notes": ["A learned potential took the relaxation's first steps, and DFT finished it. No distortion of lower symmetry was looked for, except any that an order of spins or orbitals brings, so the crystal may be unstable against one.", "The values with spin–orbit coupling rest on a further run, with no atom moved and the spins started along c. All the others leave it out.", "The hull is built from a list of measured and predicted phases of these elements, in the same method. Most of those were relaxed by a learned potential and then loosely by DFT, which in a few left the potential's cell as it was.", "The energies of the metals with a U, and of O₂, F₂ and Cl₂, each have a shift that is fitted to measured formation enthalpies.", "The formation energy is relative to fcc Sr (ferromagnetic in r²SCAN, unlike the real metal; the moments lower that metal by about 8 meV per Sr atom), Cr's fitted energy, bcc Ta and O₂'s fitted energy.", "Its gap is called direct or indirect in the zone of the magnetic cell, which is twice as large as the crystal's primitive cell and folds its bands.", "In our tests on oxides, the gap in r²SCAN with a U missed measured ones by 0.5 eV on average, and was about as often too wide as too narrow.", "r²SCAN+U can choose the wrong magnetic order, or give one to a crystal that really has none."], "values": {"formation_energy_eV_per_atom": -3.208, "energy_above_hull_meV_per_atom": 0, "band_gap_eV": 2.59, "gap_is_direct": false, "least_direct_gap_eV": 2.92, "density_g_per_cm3": 6.8, "volume_Å3_per_atom": 12.3, "magnetic_order": "antiferromagnetic", "kind_of_order_is_decided_in_this_method": true, "net_moment_μB_per_formula_unit": 0.0, "formation_energy_with_spin_orbit_eV_per_atom": -3.207, "band_gap_with_spin_orbit_eV": 2.58, "dimensions_of_bonding": 3, "is_polar": false, "nearest_neighbours_Å": {"Cr–O": 1.97, "Ta–O": 1.97, "Sr–O": 2.79}, "neighbours": {"Sr": "12 O at 2.79 Å [SrO₁₂ cuboctahedron]", "Cr": "6 O at 1.97 Å [CrO₆ octahedron]", "Ta": "6 O at 1.97 Å [TaO₆ octahedron]", "O": "1 Ta at 1.97 Å, 1 Cr at 1.97 Å (Ta–O–Cr 180°) and 4 Sr at 2.79 Å"}, "shortest_distances_of_other_pairs_Å": {"Sr–Cr": 3.42, "Sr–Ta": 3.42, "Sr–Sr": 3.95, "Cr–Ta": 3.95}, "lowest_mixture_of_other_formulas": [{"formula": "Sr5Ta4O15", "space_group": "P-3c1", "share_of_atoms": 0.533, "formation_energy_eV_per_atom": -3.421, "structure_is_from": "the Materials Project"}, {"formula": "SrCr2O4", "space_group": "Pmmn", "share_of_atoms": 0.311, "formation_energy_eV_per_atom": -2.66, "structure_is_from": "the Materials Project"}, {"formula": "Sr4CrTaO8", "space_group": "Cmmm", "share_of_atoms": 0.156, "formation_energy_eV_per_atom": -3.178, "structure_is_by_analogy": true}], "energy_above_that_mixture_meV_per_atom": -61}, "structure": {"cell": {"a": 7.895}, "sites": [["Sr", "8c", 0.25, 0.25, 0.25], ["Cr", "4a", 0, 0, 0], ["Ta", "4b", 0.5, 0.5, 0.5], ["O", "24e", 0.25, 0, 0]], "relaxed_in": "r²SCAN+U (U = 1 eV on Cr)", "before_relaxation": {"source": "a calculated one from the Materials Project", "space_group": "Fm-3m", "cell": {"a": 7.993}, "sites": [["Sr", "8c", 0.25, 0.25, 0.25], ["Cr", "4a", 0, 0, 0], ["Ta", "4b", 0.5, 0.5, 0.5], ["O", "24e", 0.2509, 0, 0]]}}, "notes_on_the_results": {"notes": ["Through its 12 O, Sr shares faces with 6 Sr, 4 Cr and 4 Ta, and corners with 12 Sr. Through its 6 O, Cr shares faces with 8 Sr, and corners with 6 Ta. Through its 6 O, Ta shares faces with 8 Sr, and corners with 6 Cr.", "Another structure of this formula, one from the Materials Project in space group C2/m, lies 2 meV per atom below the crystal, which counts as a tie, and has nearly the same volume.", "The relaxed crystal is itself among the listed phases, one from the Materials Project, and the Materials Project or the COD lists a sample in its space group.", "Occupations of the d shells' natural orbitals, out of 1 for each spin, with U = 1 eV on Cr: Cr, majority 0.98 × 3, 0.29 × 2 and minority 0.24 × 2, 0.11 × 2, 0.10."]}, "run_times": {"relaxation_and_ground_state": ["r²SCAN+U single point, 8 runs: from 5 s (10 atoms, 4×4×4 k-mesh, light settings) to 13 s (20 atoms, 32 k-points, spin-polarised, light settings) on 4 vCPUs (AMD EPYC), summing to 72 s.", "r²SCAN+U single point (20 atoms, 216 k-points, spin-polarised): 11 s on 16 vCPUs (AMD EPYC).", "r²SCAN+U relaxation (10 atoms, 4×4×4 k-mesh, spin-polarised, 5 steps): 10 s on 4 vCPUs (AMD EPYC).", "r²SCAN+U single point with band energies, 2 runs (20 atoms, 216 k-points, spin-polarised): 12 s (bands at 16 k-points) and 17 s (bands at 49 k-points) on 16 vCPUs (AMD EPYC).", "r²SCAN+U single point with band energies (20 atoms, 36 k-points, bands at 12 k-points, spin-polarised): 15 s on 4 vCPUs (AMD EPYC).", "r²SCAN+U+SOC single point with band energies (20 atoms, 36 k-points, bands at 12 k-points): 63 s on 16 vCPUs (AMD EPYC).", "Together these used 34 vCPU-minutes."]}}